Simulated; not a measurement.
{"formula": "TlMnCl3", "space_group": "Pm-3m", "property": "the elastic constants, and the bulk, shear and Young's moduli", "method": {"name": "small strains, starting from the crystal as relaxed in BEEF-vdW", "program": "VASP 6.6.1", "run_in": "BEEF-vdW", "as_run": ["VASP strained the relaxed crystal, in BEEF-vdW."], "in_general": "The cell is strained slightly along each independent direction, its atoms are relaxed, and the elastic constants are read from the stresses, in the ground state's own method and magnetic order. The moduli are Hill's means for a dense polycrystal at 0 K. They say how a perfect crystal gives at first, and nothing of when it yields or breaks. Our DFT code, VASP or ABINIT gives the forces and stresses, and our own scripts fit the constants to them. Outside our DFT code they also relax the atoms, and they correct VASP's stress for its cutoff."}, "notes": ["VASP strained the relaxed crystal, in BEEF-vdW."], "values": {"bulk_modulus_in_GPa": 29, "shear_modulus_in_GPa": 15, "Young's_modulus_in_GPa": 37}, "structure": {"cell": {"a": 5.116}, "sites": [["Tl", "1a", 0, 0, 0], ["Mn", "1b", 0.5, 0.5, 0.5], ["Cl", "3c", 0, 0.5, 0.5]], "relaxed_in": "BEEF-vdW", "starting_structure": "a calculated one from the Materials Project"}, "notes_on_the_results": {"notes": ["Elastic constants in GPa (atoms relaxed under strains of about 1%): C₁₁ = 47.9, C₁₂ = 19.3, C₄₄ = 14.8.", "A polycrystal, by Hill's mean: bulk modulus 28.8 GPa, shear modulus 14.6 GPa, Young's modulus 37.5 GPa, Poisson's ratio 0.28."]}, "run_times": {"this_calculation": ["The learned potential PET-OMat, finite-difference Hessian to precondition DFT's relaxation, 3 runs (10 atoms): 1 s each on 4 vCPUs (AMD EPYC), summing to 3 s.", "VASP, BEEF-vdW relaxation in a fixed cell for the elastic constants, 3 runs (10 atoms, 4×4×4 k-mesh, spin-polarised, 1 step): 1.8 to 4.6 min each on 16 vCPUs, summing to 8.2 min.", "Together these used 2.2 vCPU-hours."]}}